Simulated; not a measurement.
{"formula": "TmZn", "space_group": "Pm-3m", "property": "relaxed structure and ground state", "method": {"name": "PBE+D3", "program": "our DFT code", "in_general": "The crystal is relaxed with density functional theory in our DFT code, a plane-wave PAW code, using PBE+D3, with spin. That is PBE, a GGA functional, with the D3(BJ) correction for dispersion forces. DFT starts from a learned potential's guess (PET-MAD or PET-OMat) where that lies near the starting structure, and from the starting structure too where the guess goes far. A few collinear magnetic orders are tried wherever a moment survives, and the relaxation keeps the starting symmetry unless such an order lowers it. All this is at 0 K, for perfectly ordered crystals, without zero-point energy, spin–orbit coupling or a Hubbard U.", "caveats": ["Holding 4f in the core can leave false steps in formation energy against La and Lu, which keep it in the valence. We haven't measured them in PBE+D3. A frozen 4f shell overstates the lanthanides' contraction. In our r²SCAN tests against measured cells, insulators' volumes were typically 2% too large with Pr or Nd and 1 to 2% too small with Dy to Tm, against 0.5% too large with Y, La or Lu.", "Our PAW files hold the 4f electrons of Tm in the core, as those of a trivalent ion, so its 4f moments and levels are left out unless a method treats that shell by name."]}, "notes": ["Tm is calculated as trivalent, with its 4f electrons held in the core, so their moment and levels are left out. Its PAW file is pslibrary's, regenerated by Quantum ESPRESSO 7.5's atomic code with an added f projector that was set by agreement with VASP.", "Holding 4f in the core can leave false steps in formation energy against La and Lu, which keep it in the valence. We haven't measured them in PBE+D3. A frozen 4f shell overstates the lanthanides' contraction. In our r²SCAN tests against measured cells, insulators' volumes were typically 2% too large with Pr or Nd and 1 to 2% too small with Dy to Tm, against 0.5% too large with Y, La or Lu."], "structure": {"cell": {"a": 3.47}, "sites": [["Tm", "1a", 0, 0, 0], ["Zn", "1b", 0.5, 0.5, 0.5]], "relaxed_in": "PBE+D3", "starting_structure": "a measured one from the Crystallography Open Database", "before_relaxation": {"space_group": "Pm-3m", "cell": {"a": 3.514}, "sites": [["Tm", "1a", 0, 0, 0], ["Zn", "1b", 0.5, 0.5, 0.5]]}}, "values": {"volume_Å3_per_atom": 20.9, "density_g_per_cm3": 9.31, "formation_energy_eV_per_atom": -0.352, "band_gap_eV": 0.0, "magnetic_order_without_4f_moments": "none"}, "measured": ["Measured at an unlisted temperature: a = 3.514 Å (Sov. J. Contemp. Phys. 25, 24, 1990; COD 1539463). The relaxed volume is 3.7% smaller."], "notes_on_the_results": {"notes": ["Relaxed TmZn: space group Pm-3m, 2 atoms in the primitive cell, 20.90 Å³ per atom, 9.31 g/cm³", "Neighbours: Tm has 8 Zn at 3.01 Å and 6 Tm at 3.47 Å. Zn has 8 Tm at 3.01 Å [cube]. The shortest Zn–Zn distance is 3.47 Å.", "Formation energy: −0.352 eV per atom, from hcp Tm (space group P6_3/mmc) and hcp Zn (space group P6_3/mmc).", "Magnetism: no moments. No lower state came from starting with parallel or opposed spins. Tm's 4f moment is left out, since its 4f electrons are held in the core.", "Band gap (PBE+D3): none, so it is a metal. The density of states at the Fermi level, averaged over about 0.1 eV, is 1.06 per eV per atom."]}, "run_times": {"this_calculation": ["The learned potential PET-OMat, first guess at the structure, which DFT may not use (2 atoms): 7 s on 4 vCPUs (Intel Xeon).", "Our DFT code, PBE+D3 single point, 13 runs: from 2 s (2 atoms, 1,372 k-points, light settings) to 11 s (4 atoms, 864 k-points, spin-polarised, light settings) on 4 vCPUs (Intel Xeon), summing to 68 s.", "Our DFT code, PBE+D3 relaxation, 2 runs (2 atoms): 11 s (5,324 k-points, 4 steps) and 18 s (2,000 k-points, 7 steps) on 4 vCPUs (Intel Xeon).", "Our DFT code, PBE+D3 single point with band energies (2 atoms, 11×11×11 k-mesh, bands at 190 k-points): 4 s on 4 vCPUs (Intel Xeon).", "s-dftd3, D3 dispersion energies at several volumes (2 atoms): 1 s on 4 vCPUs (Intel Xeon).", "Together these used 7.3 vCPU-minutes."]}}